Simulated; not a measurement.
{"material": "amorphous Sc₀.₉Si₀.₁O₁.₅₅ on Si₃Ge", "family": "amorphous insulators on silicon, germanium and other cubic channels", "design": {"channel": "Si3Ge", "host": "Sc", "guest": "Si", "share": 0.1, "nitrogen": 0}, "what": "one cell of amorphous Sc₀.₉Si₀.₁O₁.₅₅", "formula": "Sc38O65Si4", "method": "Quenched from the melt with the learned potential PET-MAD, which also gave the vibrations, and relaxed with its cell in r²SCAN (our DFT code). The gap with vibrations is from one snapshot, so its difference from the gap at rest is noisy. A gap is at Γ. It passes over one filled level for every 20 anions, and up to as many empty ones that are spread over fewer than ten atoms. The number of empty levels that are passed over is 1 in r²SCAN, 1 in HSE06, and in dielectric-dependent PBE0 1 at rest and 3 in the snapshot. So those four gaps may not all end on the same level. With 1 empty level passed over in each, and the same filled ones, the gaps would be 4.25, 5.44, 6.18 and 5.81 eV. Our DFT code is version 0.2.0, and VASP is version 6.6.1, in our patched build r10. PET-MAD gives forces in two ways, as the gradient of its energy and by a quicker direct prediction, which needn't agree with it. This cell was quenched with the gradient, and the glasses in the method's own check against measurements with the direct forces. The optical permittivity is from r²SCAN in VASP.", "check_against_measurements": {"summary": "This method failed its check, against internal photoemission from one group on 12 channels and photoemission from seven groups on silicon. Between channels, a change in the insulator's conduction edge over the channel's valence edge was 0.68 eV off (root mean square), where 0.5 was allowed and predicting no change gives 0.70. A change of insulator was 0.69 eV off for electrons, against 0.64, and 0.87 for holes, against 0.92. Without silica, both were about twice as far off as predicting no change. Against internal photoemission, the conduction edges of insulators other than silica lay 0.5 eV too low on silicon, on average, and 0.5 eV too high on germanium. Barriers for holes were 0.7 eV too high on average, and Al₂O₃'s and HfO₂'s on silicon 0.9 to 2.3 eV too high. Nine of the alloy channels weren't compared, SiGe among them. The channel's gap, which the barrier for electrons subtracts, is unchecked, as are the density, the permittivity and the bonds.", "properties": {}}, "caveats": ["By our own rule, a cell is partly crystallised if its cations' strongest Bragg peak is over half a perfect crystal's. Glassy ones have 0.15 to 0.4 of it, and some lie between.", "The hybrid's gaps of these glasses can miss those of real films by about 2 eV either way. Silica's is 9.9 eV against a measured 8.9 (Afanas'ev and Stesmans, 2000)."], "quench_ps": 14.4, "partly_crystallised": false, "density_g_cm3": 3.62, "optical_permittivity_zz": 4.044, "gap_ev": {"r2scan": 4.246, "hse06": 5.445, "dielectric_dependent_pbe0": 6.18, "dielectric_dependent_pbe0_with_vibrations": 6.03}, "cations": {"Sc": {"anions_around": 6.0, "median_bond_angstrom": 2.116}, "Si": {"anions_around": 4.0, "median_bond_angstrom": 1.639}}, "largest_force_left_ev_angstrom": 0.05, "structure_from_learned_potential": {"lattice_angstrom": [[10.964, 0.0, 0.0], [0.0, 10.964, 0.0], [0.0, 0.0, 10.964]], "sites_fractional": [["O", 0.9765, 0.0619, 0.583], ["O", 0.942, 0.5495, 0.2521], ["O", 0.799, 0.9421, 0.469], ["O", 0.4011, 0.7236, 0.3752], ["O", 0.7784, 0.7117, 0.4017], ["O", 0.7754, 0.4252, 0.8086], ["Sc", 0.6935, 0.5995, 0.5127], ["Sc", 0.2403, 0.7374, 0.1166], ["Sc", 0.9551, 0.6373, 0.4121], ["O", 0.343, 0.0959, 0.6669], ["Sc", 0.9889, 0.3767, 0.1973], ["O", 0.8069, 0.018, 0.2315], ["O", 0.474, 0.8754, 0.8236], ["Sc", 0.9452, 0.9241, 0.1361], ["Sc", 0.147, 0.7114, 0.6299], ["O", 0.8332, 0.2871, 0.597], ["Sc", 0.9106, 0.8841, 0.6017], ["Si", 0.3833, 0.2185, 0.5859], ["O", 0.8924, 0.9929, 0.9755], ["O", 0.5577, 0.9674, 0.3932], ["Sc", 0.0144, 0.1217, 0.9511], ["Sc", 0.1637, 0.042, 0.6048], ["Sc", 0.4974, 0.3767, 0.402], ["O", 0.6847, 0.2542, 0.0432], ["O", 0.1978, 0.6405, 0.9517], ["O", 0.262, 0.1438, 0.2267], ["Sc", 0.52, 0.1694, 0.0214], ["O", 0.3281, 0.0904, 0.0018], ["O", 0.6509, 0.7385, 0.9152], ["O", 0.7393, 0.174, 0.402], ["Sc", 0.8927, 0.545, 0.6981], ["O", 0.8697, 0.5099, 0.5086], ["O", 0.1424, 0.813, 0.8034], ["O", 0.5649, 0.7661, 0.1953], ["Sc", 0.9082, 0.075, 0.3867], ["O", 0.8842, 0.1993, 0.8402], ["Sc", 0.8163, 0.3464, 0.4234], ["O", 0.53, 0.2209, 0.5665], ["O", 0.0352, 0.9706, 0.3058], ["Sc", 0.1848, 0.4243, 0.5992], ["O", 0.9914, 0.4682, 0.0224], ["O", 0.6748, 0.128, 0.7138], ["O", 0.5596, 0.9379, 0.6253], ["Sc", 0.6442, 0.5544, 0.8738], ["Sc", 0.4155, 0.4219, 0.8496], ["Sc", 0.5116, 0.048, 0.7663], ["Sc", 0.6693, 0.3165, 0.6768], ["O", 0.4521, 0.6165, 0.8179], ["O", 0.3273, 0.323, 0.6762], ["O", 0.1122, 0.8744, 0.5408], ["Sc", 0.1807, 0.882, 0.3584], ["O", 0.5397, 0.0603, 0.167], ["Sc", 0.9783, 0.2283, 0.6783], ["Sc", 0.7733, 0.0432, 0.8492], ["O", 0.7896, 0.8985, 0.7357], ["O", 0.9818, 0.2479, 0.3466], ["O", 0.5425, 0.4454, 0.7169], ["O", 0.5517, 0.701, 0.5707], ["O", 0.1107, 0.0188, 0.0692], ["O", 0.7502, 0.52, 0.037], ["O", 0.7845, 0.3542, 0.236], ["O", 0.2359, 0.5532, 0.7191], ["Sc", 0.6335, 0.7914, 0.7338], ["Sc", 0.5451, 0.8535, 0.0084], ["O", 0.3284, 0.7586, 0.6324], ["O", 0.6077, 0.0266, 0.9329], ["O", 0.1196, 0.1206, 0.7848], ["O", 0.1659, 0.4043, 0.286], ["Sc", 0.6272, 0.427, 0.1445], ["O", 0.3535, 0.6109, 0.1863], ["Sc", 0.1712, 0.242, 0.3598], ["Sc", 0.2802, 0.1914, 0.8415], ["O", 0.9626, 0.2443, 0.0702], ["O", 0.5261, 0.4439, 0.9878], ["Sc", 0.2441, 0.5638, 0.3464], ["O", 0.8315, 0.7848, 0.1714], ["O", 0.5357, 0.2846, 0.2498], ["O", 0.0341, 0.7706, 0.0384], ["Si", 0.4752, 0.6654, 0.2586], ["Sc", 0.1165, 0.4769, 0.8843], ["O", 0.5526, 0.5395, 0.2908], ["O", 0.1464, 0.7154, 0.2884], ["Sc", 0.3379, 0.7542, 0.8374], ["O", 0.3573, 0.4819, 0.4799], ["Sc", 0.4271, 0.0753, 0.3149], ["O", 0.7315, 0.6318, 0.6988], ["O", 0.31, 0.9814, 0.4465], ["O", 0.1395, 0.2343, 0.5478], ["O", 0.3533, 0.2289, 0.4376], ["O", 0.4643, 0.2206, 0.85], ["Sc", 0.7004, 0.1725, 0.2189], ["Sc", 0.8363, 0.3459, 0.9676], ["Sc", 0.8905, 0.6262, 0.0971], ["Sc", 0.6618, 0.0565, 0.5285], ["O", 0.9877, 0.6307, 0.841], ["Sc", 0.443, 0.8514, 0.5078], ["O", 0.0387, 0.4068, 0.7229], ["Si", 0.2462, 0.0422, 0.1181], ["O", 0.1275, 0.5739, 0.4935], ["O", 0.2832, 0.9178, 0.1947], ["O", 0.2461, 0.3529, 0.9126], ["Si", 0.0798, 0.7261, 0.9049], ["Sc", 0.7159, 0.8535, 0.2999], ["O", 0.9593, 0.7068, 0.6037], ["Sc", 0.4208, 0.5863, 0.633], ["O", 0.6501, 0.4184, 0.4902], ["O", 0.373, 0.7967, 0.0125]]}, "structure_after_r2scan": {"lattice_angstrom": [[11.074, 0.024, 0.174], [0.024, 10.9, -0.099], [0.174, -0.099, 10.874]], "sites_fractional": [["O", 0.9806, 0.062, 0.5754], ["O", 0.9399, 0.5458, 0.2527], ["O", 0.796, 0.9477, 0.4691], ["O", 0.3991, 0.7224, 0.3797], ["O", 0.7853, 0.7149, 0.4074], ["O", 0.7763, 0.4257, 0.8055], ["Sc", 0.6966, 0.6009, 0.5148], ["Sc", 0.2408, 0.7322, 0.1196], ["Sc", 0.9605, 0.6364, 0.4127], ["O", 0.3469, 0.0954, 0.6659], ["Sc", 0.9942, 0.3752, 0.192], ["O", 0.8054, 0.0177, 0.2307], ["O", 0.473, 0.8783, 0.8269], ["Sc", 0.9425, 0.9235, 0.1342], ["Sc", 0.1449, 0.7107, 0.6367], ["O", 0.8364, 0.2847, 0.59], ["Sc", 0.909, 0.8866, 0.5976], ["Si", 0.3858, 0.2174, 0.5839], ["O", 0.8907, 0.9898, 0.9716], ["O", 0.5546, 0.9679, 0.3929], ["Sc", 0.0138, 0.1154, 0.9445], ["Sc", 0.1674, 0.0417, 0.6032], ["Sc", 0.5017, 0.372, 0.4015], ["O", 0.688, 0.251, 0.0364], ["O", 0.1969, 0.6403, 0.9537], ["O", 0.2603, 0.143, 0.2251], ["Sc", 0.5177, 0.1752, 0.0274], ["O", 0.3257, 0.0867, 0.9984], ["O", 0.6446, 0.7419, 0.9174], ["O", 0.7376, 0.1785, 0.398], ["Sc", 0.8936, 0.5472, 0.6982], ["O", 0.8709, 0.5103, 0.51], ["O", 0.1459, 0.8173, 0.8115], ["O", 0.5644, 0.7667, 0.1986], ["Sc", 0.9074, 0.0778, 0.3871], ["O", 0.8867, 0.1981, 0.8365], ["Sc", 0.8184, 0.3495, 0.4183], ["O", 0.5314, 0.2244, 0.5627], ["O", 0.0292, 0.9628, 0.3075], ["Sc", 0.1882, 0.4229, 0.6], ["O", 0.9894, 0.4679, 0.0191], ["O", 0.6731, 0.1327, 0.7133], ["O", 0.5603, 0.9388, 0.6258], ["Sc", 0.6432, 0.5571, 0.8747], ["Sc", 0.4172, 0.4216, 0.8553], ["Sc", 0.5115, 0.0508, 0.77], ["Sc", 0.6722, 0.319, 0.6743], ["O", 0.4466, 0.6155, 0.8215], ["O", 0.329, 0.3232, 0.6768], ["O", 0.1127, 0.8712, 0.5455], ["Sc", 0.1752, 0.8788, 0.3614], ["O", 0.5309, 0.0489, 0.1591], ["Sc", 0.9785, 0.2299, 0.6728], ["Sc", 0.7706, 0.0488, 0.8508], ["O", 0.7877, 0.9026, 0.7348], ["O", 0.9848, 0.2491, 0.3434], ["O", 0.5445, 0.4461, 0.7187], ["O", 0.5515, 0.7007, 0.5728], ["O", 0.1083, 0.0186, 0.0678], ["O", 0.7503, 0.5219, 0.0348], ["O", 0.787, 0.3513, 0.229], ["O", 0.2337, 0.553, 0.7211], ["Sc", 0.6341, 0.7949, 0.7364], ["Sc", 0.539, 0.8626, 0.0151], ["O", 0.3273, 0.7577, 0.6366], ["O", 0.6054, 0.0302, 0.9317], ["O", 0.1222, 0.121, 0.7804], ["O", 0.168, 0.4059, 0.2828], ["Sc", 0.6294, 0.4284, 0.1428], ["O", 0.3573, 0.6099, 0.1872], ["Sc", 0.1719, 0.2447, 0.3581], ["Sc", 0.2797, 0.1918, 0.8425], ["O", 0.9636, 0.2429, 0.0642], ["O", 0.5285, 0.4424, 0.9904], ["Sc", 0.2481, 0.5608, 0.3493], ["O", 0.8292, 0.7835, 0.1725], ["O", 0.539, 0.282, 0.2407], ["O", 0.0325, 0.7682, 0.0455], ["Si", 0.4754, 0.665, 0.2603], ["Sc", 0.1179, 0.4776, 0.8802], ["O", 0.5527, 0.5388, 0.291], ["O", 0.1451, 0.7091, 0.2943], ["Sc", 0.3379, 0.7595, 0.8406], ["O", 0.3594, 0.4781, 0.4801], ["Sc", 0.4205, 0.0636, 0.3122], ["O", 0.7309, 0.6335, 0.701], ["O", 0.3047, 0.9791, 0.4488], ["O", 0.1423, 0.2357, 0.5464], ["O", 0.3569, 0.2246, 0.4352], ["O", 0.4613, 0.2236, 0.8553], ["Sc", 0.7055, 0.174, 0.2144], ["Sc", 0.8385, 0.3451, 0.9644], ["Sc", 0.8896, 0.6241, 0.0982], ["Sc", 0.6569, 0.0607, 0.5257], ["O", 0.9928, 0.6344, 0.8393], ["Sc", 0.4415, 0.8507, 0.514], ["O", 0.0382, 0.4075, 0.7218], ["Si", 0.2421, 0.0398, 0.1158], ["O", 0.1294, 0.5709, 0.4982], ["O", 0.2757, 0.9173, 0.1963], ["O", 0.2452, 0.3555, 0.914], ["Si", 0.0816, 0.7274, 0.9095], ["Sc", 0.7169, 0.8533, 0.3039], ["O", 0.9594, 0.7081, 0.6047], ["Sc", 0.4211, 0.5848, 0.6358], ["O", 0.6522, 0.4199, 0.4869], ["O", 0.3712, 0.7977, 0.0175]]}, "run_times": ["r²SCAN and HSE06 on the channel's crystal in our DFT code (8 atoms): 120 s on 16 vCPUs (Intel Xeon).", "melt and quench of the insulator on the channel with PET-MAD, 10 runs (229 atoms): 1,013 to 1,483 s each on 16 vCPUs (AMD EPYC, Intel Xeon).", "r²SCAN relaxation of the stack in our DFT code, 10 runs (229 atoms): 141 to 618 s each on 16 vCPUs (AMD EPYC, Intel Xeon).", "melt, quench and vibrations of the glass with PET-MAD, on its energy's gradient, 6 runs (107 atoms): 3,267 to 3,553 s each on 4 vCPUs (AMD EPYC).", "r²SCAN relaxation of the glass in our DFT code, 6 runs (107 atoms): 120 to 359 s each on 16 vCPUs (AMD EPYC, Intel Xeon).", "levels of the glass in our DFT code, once with HSE06 and twice with dielectric-dependent PBE0, 6 runs (107 atoms): 250 to 1,252 s each on 16 vCPUs (AMD EPYC, Intel Xeon)."]}